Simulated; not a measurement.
{"series": "Exchange of hydroxide, oxide or water for C₂H₄O₂, to give Mo(VI) with n × acetate, at a net charge of −1", "what_changes": "the number of ligands, n", "about": "These values are gathered from the members' own records, and the series may have further members that aren't given here. A pair of members is compared in the methods that have both. The methods disagree on it if two put it in opposite orders, each by more than any stated margin, and it's otherwise too close to tell if one is within that margin. Signs are counted likewise. A percentage is null where the mean size is within the margin. Agreement between methods doesn't show that they're right.", "quantities": [{"quantity": "log₁₀ K of exchange, with 12 outer waters", "methods_and_checks": ["Single points in def2-TZVPD and SMD water, with any CCSD(T) in a local approximation (DLPNO) and near its basis limit, on B3LYP-D4's structures and vibrations of the lowest forms that a learned potential proposed, at 25 °C. Any CCSD(T) has ωB97M-V's outer waters. All methods share their arrangements, which scatter by about 6 kJ/mol a solute, so small differences between members may be chance. We found too few measured constants of this sort to check it. As a rough guide, this is the check of our binding constants. Against 553 binding constants that were measured, or follow from measured constants, ωB97M-V's values with 12 outer waters were 2.5 powers of ten off on average (50% of their mean size), with a mean error of +1.8."], "members": [{"member": "n = 1", "note": "[MoO₃(OH)]⁻ + C₂H₄O₂ ⇌ [MoO₃(C₂H₃O₂)(H₂O)]⁻.", "ωB97M-V": -0.4, "PBE0-D3(BJ)": -4.3, "r²SCAN-D4": -2.1}, {"member": "n = 2", "note": "[MoO₃(C₂H₃O₂)(H₂O)]⁻ + C₂H₄O₂ ⇌ [MoO₃(C₂H₃O₂)(C₂H₄O₂)]⁻ + H₂O.", "ωB97M-V": -0.5, "PBE0-D3(BJ)": -0.4, "r²SCAN-D4": -0.7}], "agreement": {"margin": 0.5, "all methods": {"on_each_member's_sign": {"agree": 0, "disagree": 0, "too_close_to_tell": 2}, "on_each_pair's_order": {"agree": 0, "disagree": 0, "too_close_to_tell": 1}}, "PBE0-D3(BJ) against ωB97M-V": {"on_each_member's_sign": {"agree": 0, "disagree": 0, "too_close_to_tell": 2}, "on_each_pair's_order": {"agree": 0, "disagree": 0, "too_close_to_tell": 1}, "mean_difference": -1.9, "mean_absolute_difference_as_percent_of_the_mean_size": null, "mean_absolute_difference_in_changes_between_members_as_percent_of_their_mean_size": null}, "r²SCAN-D4 against ωB97M-V": {"on_each_member's_sign": {"agree": 0, "disagree": 0, "too_close_to_tell": 2}, "on_each_pair's_order": {"agree": 0, "disagree": 0, "too_close_to_tell": 1}, "mean_difference": -0.95, "mean_absolute_difference_as_percent_of_the_mean_size": null, "mean_absolute_difference_in_changes_between_members_as_percent_of_their_mean_size": null}}}, {"quantity": "log₁₀ K of exchange, with no outer waters", "methods_and_checks": ["Single points in def2-TZVPD and SMD water, with any CCSD(T) in a local approximation (DLPNO) and near its basis limit, on B3LYP-D4's structures and vibrations of the lowest forms that a learned potential proposed, at 25 °C. Each species' form was chosen by ωB97M-V, allowing for outer waters, and so needn't be its lowest without them, or in another method. We found too few measured constants of this sort to check it. As a rough guide, this is the check of our binding constants. Against 553 binding constants that were measured, or follow from measured constants, ωB97M-V's values with no outer waters were 9.3 powers of ten off on average (185% of their mean size), with a mean error of +9.3.", "The local approximation can err more for a metal's oxo ions than for other species. On seven such reactions it was within 0.04 eV of canonical CCSD(T) for four, and off by 1.0, 2.2 and 2.3 powers of ten for the rest, the last being for HMnO₄'s pKa with no outer waters, which it puts at −2.0 against the canonical −4.3 (about 50% off)."], "members": [{"member": "n = 1", "note": "[MoO₃(OH)]⁻ + C₂H₄O₂ ⇌ [MoO₃(C₂H₃O₂)]⁻ + H₂O.", "ωB97M-V": -1.7, "PBE0-D3(BJ)": -1.9, "r²SCAN-D4": -1.9, "LC-ωPBE-D3(BJ)": -1.7}, {"member": "n = 2", "note": "[MoO₃(C₂H₃O₂)]⁻ + C₂H₄O₂ ⇌ [MoO₃(C₂H₃O₂)(C₂H₄O₂)]⁻.", "ωB97M-V": -1.1, "PBE0-D3(BJ)": -1.8, "r²SCAN-D4": 0.7, "LC-ωPBE-D3(BJ)": -1.6, "CCSD(T)": -1.0}]}, {"quantity": "the product's shortest bond from the centre to that ligand, in Å", "methods_and_checks": ["B3LYP-D4 in C-PCM water, with no outer waters. Each species' form was chosen by ωB97M-V, allowing for outer waters, and so needn't be its lowest without them, or in another method."], "members": [{"member": "n = 1", "note": "In [MoO₃(C₂H₃O₂)]⁻.", "B3LYP-D4": 1.977}, {"member": "n = 2", "note": "In [MoO₃(C₂H₃O₂)(C₂H₄O₂)]⁻.", "B3LYP-D4": 2.213}]}]}